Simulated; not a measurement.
{"formula": "Fr2CrF5", "space_group": "P4/mmm", "property": "electric field gradients and quadrupole couplings", "method": {"name": "r²SCAN+U (U = 1 eV on Cr)", "program": "dft", "known_error": "In our tests on 74 crystals, none a known magnet or with a U, 83 quadrupole couplings lay typically 10% from the measured ones, but small ones can be far off, and in four salts with nearly degenerate d orbitals Fe's Mössbauer splittings were mostly 1.6 to 3 times too large."}, "notes": ["The gradients are for atoms at rest. Vzz is the tensor's principal value of largest size. A coupling is the size of eQVzz/h, for the isotope's tabulated quadrupole moment Q (Stone, IAEA, INDC(NDS)-0833, 2021). A site's number counts its element's sites in the structure's order.", "We haven't compared a gradient at Fr with measurement, so the known error doesn't cover it.", "The gradients are those of the magnetic state, whose order, uneven filling of the orbitals or slight distortion can give a site a gradient or an asymmetry that the structure's symmetry forbids. Where it makes a site's atoms differ, the largest is given. An NQR line leaves out the hyperfine field of that order, which would split it.", "The values leave out spin–orbit coupling.", "The remaining notes are on the crystal's structure and ground state.", "Nearly all the compounds of Fr from which the hull is built are copies of like elements' compounds, so a missing competing phase is likelier than usual.", "In our tests on five chlorides and bromides, the gap in r²SCAN with a U was up to 1.5 eV too narrow. We have tested no fluoride, whose gap may be several eV too narrow.", "r²SCAN+U can choose the wrong magnetic order, or give one to a crystal that really has none."], "caution": "Some of these results are doubtful; see the notes after them.", "structure": {"cell": {"a": 6.78, "c": 3.983}, "sites": [["Fr", "2e", 0, 0.5, 0.5], ["Cr", "1a", 0, 0, 0], ["F", "1b", 0, 0, 0.5], ["F", "4j", 0.1984, 0.1984, 0]], "relaxed_in": "r²SCAN+U (U = 1 eV on Cr)", "starting_structure": "a guess, made by putting other elements into another crystal's structure, with its cell estimated from like compounds, by learned potentials and a fit to DFT's volumes"}, "values": {"sites": {"Fr": {"Vzz_1e21_V_per_m2": 21.6, "asymmetry": 0.91}, "Cr": {"Vzz_1e21_V_per_m2": 7.14, "asymmetry": 0.0, "Vzz_axis": "along c (towards a neighbouring F)", "isotope": "53Cr", "quadrupole_coupling_size_MHz": 25.9, "highest_NQR_line_MHz": 13.0}, "F1": {"Vzz_1e21_V_per_m2": 13.2, "asymmetry": 0.0}, "F2": {"Vzz_1e21_V_per_m2": 8.0, "asymmetry": 0.05}}}, "ground_state": {"method": "r²SCAN+U", "program": "dft", "energy_above_hull_meV_per_atom": 0, "magnetic_order": "antiferromagnetic"}, "notes_on_the_results": {"notes": ["By Löwdin's projections, Cr's d orbitals hold 4.06 electrons, and dxy + dx²−y² − (dxz + dyz)/2 − dz² is +0.11, with z along the axis of Vzz. These counts move charge from anions to cations, so they compare only between sites with like neighbours, and to about 0.03 electron. A positive imbalance makes Vzz more positive, but uneven p orbitals, which aren't counted, often outweigh it.", "Where the asymmetry is near 1, Vzz's sign and axis say little."]}, "run_times": {"this_property": ["r²SCAN+U single point with electric field gradients (16 atoms, 96 k-points, spin-polarised): 71 s on 4 vCPUs (Intel Xeon).", "r²SCAN+U single point (16 atoms, 96 k-points, spin-polarised): 91 s on 4 vCPUs (Intel Xeon).", "Together these used 11 vCPU-minutes."]}}